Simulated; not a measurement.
{"molecule": "Ge(NH2)(dmamp)", "what": "The cross section and rate for the ionisation of amido(1-dimethylamino-2-methyl-2-propoxo)germanium by electrons, with its polarisability, in the gas", "formula": "C6H16GeN2O", "ligands": {"NH2": "amido", "dmamp": "1-dimethylamino-2-methyl-2-propoxo"}, "about": "Each species is calculated as one molecule in vacuum, in its lowest form found. Molecules are chosen to fill series, and some have never been made.", "series": ["The ions of Ge(dmamp)X, in the gas", "The ions of Ge(NH2)X, in the gas", "The ions of Ge(NH2)₂₋ₙ(dmamp)ₙ, in the gas"], "method": {"structure": "The lowest form found of the neutral, a singlet, from starts that the learned potential OrbMol-v2 proposed. It was relaxed in ωB97X-D3(BJ), in PySCF.", "cross_section": "The binary-encounter-Bethe (BEB) model of Kim and Rudd (Phys. Rev. A 50, 3954), a formula with no fitted constant, on the binding and kinetic energies of Hartree–Fock orbitals from PySCF 2.15.1. Those are in def2-TZVP. The level with the largest share (95%) of the orbital that ωB97X-D3(BJ)'s ion lacks is moved to ωB97M-V's vertical ionisation energy, as is any that lies above that, and the others keep Hartree–Fock's energies, which are often too deep. The rates depend strongly on those levels, so they're rougher than the peak. It's the total over all the ions that a collision gives, but leaves out excitation followed by autoionisation. Orbitals of like energies are listed together. Atoms beyond Ne have that basis uncontracted, and SBKJC core potentials, after Huo and Kim (Chem. Phys. Lett. 319, 576). Ionisation from those cores is left out.", "on_G₀W₀'s_levels": "The same sum, on ωB97X-D3(BJ)'s orbitals in that basis, with their binding energies from PySCF's G₀W₀ (density-fitted, by analytic continuation), and with no level moved. Each estimates a band of the photoelectron spectrum, without spin–orbit coupling, though beyond about 20 eV a real band often breaks up into satellites. Levels that DFT puts deeper than 40 eV only keep DFT's energies, and are marked so. A level's make-up is Löwdin's, in the free atoms' orbitals.", "dipole_and_polarisability": "ωB97M-V without its VV10 term, in PySCF, with all electrons in x2c-TZVPPall and diffuse functions. The polarisability is the electronic part alone, from the dipole in small static fields."}, "checks_against_measurements": ["On 13 measured peak cross sections of main-group molecules (etchants, CO2 and halides of Si, Ga, Ge and Sn), BEB on Hartree–Fock's levels is off by a mean of 1.54 Å² (20.6%), and it misses the limits that were set beforehand (20% in values, 50% in their differences, and 85% of those with the right sign). Its mean signed error is -9.8%, and its largest is 3.71 Å². Its differences between related molecules are 38% off, and 10 of the 11 that are clearly not zero have the right sign. On those 13, BEB on G₀W₀'s levels is off by 22.7%, and misses the limits too. On 7 more (alcohols, oxides of nitrogen and C2H2), which are too few to judge, the two are off by 12.5% and 20.6%, or 16.1% and 19.5% with a rough value for SiMe4.", "The rates, and the cross sections away from the peak, aren't checked.", "On 240 measured photoelectron bands up to 20 eV, of 50 small closed-shell molecules with no metal (matched in order), G₀W₀ is off by a mean of 0.24 eV (1.6%) and at most 1.0 eV, which passes the limit of 3% that was set beforehand. On 58 measured first bands of closed shells, many with heavy atoms, G₀W₀ is off by a mean of 0.15 eV (1.3%) and at most 0.5 eV, which passes the limit of 3% that was set beforehand. Radicals' aren't checked.", "On 16 measured polarisabilities (of hydrides, halides, three metallocenes and OsO4), ωB97M-V is off by a mean of 0.31 Å³ (3.6%), which passes the limit of 6% that was set beforehand, as do its trends. It had no case like this one, so this counts as unchecked."], "vertical_ionisation_energy_eV": {"ωB97M-V": 7.63, "PBE0-D3(BJ)": 7.4, "r²SCAN-D4": 7.28, "B2GP-PLYP-D3(BJ)": 7.54}, "Hartree–Fock_orbitals_[binding_eV,kinetic_eV,electrons]": [[8.1, 27.6, 2, "moved to the ionisation energy"], [10.4, 41.2, 2], [11.0, 49.1, 2], [11.5, 49.4, 2], [12.0, 39.7, 2], [13.4, 38.3, 4], [13.8, 37.7, 4], [14.6, 30.2, 4], [15.3, 29.7, 4], [15.8, 31.7, 4], [16.4, 30.2, 2], [16.8, 32.7, 4], [18.0, 30.9, 4], [19.2, 28.7, 2], [20.5, 40.4, 2], [22.8, 38.5, 2], [25.3, 35.0, 2], [26.3, 36.9, 4], [28.4, 42.4, 2], [29.6, 47.2, 2], [34.1, 50.4, 2], [35.6, 61.4, 2], [306.1, 436.0, 12], [423.1, 601.9, 4], [557.8, 794.4, 2]], "BEB_cross_section_Å²": {"8 eV": 0.0987, "10 eV": 0.664, "12 eV": 1.45, "15 eV": 3.39, "20 eV": 8.38, "30 eV": 16.3, "50 eV": 23.1, "70 eV": 24.7, "100 eV": 24.2, "200 eV": 19.4, "500 eV": 11.4, "1000 eV": 6.93}, "its_peak": {"eV": 76, "Å²": 24.8}, "BEB_rate_coefficient_for_Maxwellian_electrons_m³_per_s": {"kT = 2 eV": {"value": 8.9e-16, "with_the_methods'_highest_and_lowest_ionisation_energies": [8.9e-16, 1.1e-15]}, "kT = 3 eV": {"value": 5.6e-15, "with_the_methods'_highest_and_lowest_ionisation_energies": [5.6e-15, 6.2e-15]}, "kT = 5 eV": {"value": 3.3e-14, "with_the_methods'_highest_and_lowest_ionisation_energies": [3.3e-14, 3.4e-14]}, "kT = 10 eV": {"value": 1.7e-13, "with_the_methods'_highest_and_lowest_ionisation_energies": [1.7e-13, 1.7e-13]}}, "on_G₀W₀'s_levels": {"G₀W₀_levels_[binding_eV,kinetic_eV,electrons,make-up]": [[7.8, 33.2, 2, "28% Ge 4p, 25% Ge 4s"], [9.2, 46.1, 2, "64% N 2p, 20% O 2p"], [9.6, 51.3, 2, "54% O 2p"], [10.1, 49.2, 2, "34% N 2p, 31% O 2p"], [10.9, 39.5, 2, "28% N 2p, 26% C 2p"], [12.3, 37.7, 4, "52% C 2p, 27% H 1s"], [12.7, 42.2, 2, "34% C 2p, 25% O 2p"], [13.0, 35.0, 2, "53% C 2p, 32% H 1s"], [13.7, 30.7, 4, "56% C 2p, 36% H 1s"], [14.2, 31.4, 2, "54% C 2p, 29% H 1s"], [14.5, 32.2, 2, "49% C 2p, 20% H 1s"], [14.6, 30.3, 4, "52% C 2p, 31% H 1s"], [15.1, 30.0, 2, "59% C 2p, 28% H 1s"], [15.6, 31.9, 2, "49% C 2p, 20% H 1s"], [15.6, 34.0, 2, "58% N 2p, 29% H 1s"], [16.6, 31.6, 4, "50% C 2p, 22% H 1s"], [17.3, 28.1, 2, "33% C 2p, 28% N 2p"], [18.3, 41.0, 2, "27% C 2p, 20% H 1s"], [20.3, 39.4, 2, "32% H 1s, 26% C 2s"], [22.3, 35.7, 2, "47% C 2s, 32% H 1s"], [22.9, 38.3, 2, "45% C 2s, 25% H 1s"], [23.4, 37.5, 2, "46% C 2s, 30% H 1s"], [24.5, 44.8, 2, "43% C 2s"], [25.4, 47.2, 2, "56% N 2s, 26% H 1s"], [28.9, 55.0, 2, "31% N 2s, 20% C 2s"], [29.9, 56.4, 2, "37% O 2s, 23% C 2s"], [280.1, 435.5, 12, "99% C 1s", "DFT's"], [392.0, 601.4, 4, "100% N 1s", "DFT's"], [521.5, 793.8, 2, "100% O 1s", "DFT's"]], "BEB_cross_section_Å²": {"8 eV": 0.0568, "10 eV": 0.687, "12 eV": 1.9, "15 eV": 4.61, "20 eV": 10.7, "30 eV": 19.6, "50 eV": 26.9, "70 eV": 28.4, "100 eV": 27.6, "200 eV": 21.8, "500 eV": 12.7, "1000 eV": 7.71}, "its_peak": {"eV": 73, "Å²": 28.4}, "BEB_rate_coefficient_for_Maxwellian_electrons_m³_per_s": {"kT = 2 eV": 1.1e-15, "kT = 3 eV": 7.1e-15, "kT = 5 eV": 4.1e-14, "kT = 10 eV": 2e-13}, "agreement": "Its first level, at 7.75 eV, is 2% above ωB97M-V's vertical ionisation energy. Its peak is 15% above that on Hartree–Fock's levels, and its rate at kT = 3 eV is 26% above theirs."}, "in_ωB97M-V": {"dipole_moment_D": 3.44, "mean_polarisability_Å³": 19.3}, "atoms_in_ωB97X-D3(BJ)_Å": "Ge 0.000 0.000 0.000; N -1.248 -0.585 -1.240; H -1.751 -1.438 -1.031; H -1.025 -0.517 -2.222; O -0.461 -1.298 1.234; C -0.734 -0.836 2.535; C 0.557 -0.382 3.236; C -1.363 -1.984 3.330; C -1.783 0.295 2.397; N -1.435 1.228 1.307; C -2.613 1.632 0.530; C -0.721 2.420 1.782; H 1.113 0.349 2.630; H 0.353 0.058 4.226; H 1.215 -1.253 3.370; H -1.646 -1.664 4.346; H -0.645 -2.813 3.412; H -2.259 -2.358 2.812; H -1.933 0.840 3.345; H -2.734 -0.183 2.128; H -2.293 2.277 -0.301; H -3.087 0.745 0.094; H -3.334 2.185 1.160; H -0.372 3.002 0.918; H -1.380 3.053 2.405; H 0.154 2.130 2.373", "run_times": ["ωB97X-D3(BJ) relaxations of a neutral species, with its vibrations, and its single points in four functionals and with spin–orbit coupling, and its ions at that structure, its Hartree–Fock orbitals and its dipole in small fields, in PySCF (26 atoms): 2,637 s on 16 vCPUs (AMD EPYC).", "ωB97X-D3(BJ) single points of a neutral and its cation, with the neutral's Hartree–Fock orbitals and G0W0 levels, in PySCF (26 atoms): 345 s on 16 vCPUs (Intel Xeon)."]}